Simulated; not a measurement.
{"material": "amorphous SiO₂/largely crystalline HfO₂ with an oxide layer of Ba", "family": "dipole layers between amorphous silica and largely crystalline hafnia", "design": {"dopant": "Ba", "codopant": null, "share": 50}, "added_cations_1e14_per_cm2": {"Ba": 7.26}, "method": "Learned potentials made this structure. NEP89 quenched the two films, and PET-MAD relaxed them, and then, with every mass set to 25 u, melted the middle of the stack at 5000 K, held it at 3200 K for 4.5 ps, cooled it to 1400 K in 9 ps and then to 100 K, and relaxed it. r²SCAN at 500 eV (PAW, Γ point, dipole correction) then relaxed it for up to 12 steps, towards 0.12 eV/Å. Atoms tagged 0 stayed where the potentials put them, and those tagged 2 moved as one body. The undoped stacks' and crystalline oxides' values were calculated beforehand in the DFT code, with the same PAW files. A threshold shift is the vacuum step of a blank, which is the same stack with a layer of HfO₂, less this stack's.", "check_against_measurements": "This method missed its check: for six elements, differences between mean shifts were 0.32 V off, where 0.25 was allowed and predicting no change gives 0.44. That supports a large change's direction, and not its size. The other quantities are unchecked. No measured shift was compared for Ba.", "limits": "There is no silicon channel, gate metal or fixed charge, and the layer was put at the interface by hand. The potentials have no explicit long-range electrostatics. PET-MAD's energies favour large dipoles more than r²SCAN's do, so it probably exaggerates differences between layers. The slab's free faces can set its gap. The melt's height is fixed by an assumed volume for each oxide, which the added thickness mostly repeats.", "note": "This is one small glass. Its step scatters from glass to glass by 0.6 to 1.2 V, depending on the layer, so only the mean of many is a prediction. A state's shares are as the DFT code divides it among the atoms, and another division would give other shares.", "zero_of_the_shifts": "The blank only adds HfO₂ to HfO₂, which should shift nothing, yet its vacuum step lies 0.26 ± 0.05 V from that of the stack with no layer, for an unknown cause. So the zero of these shifts is unsure by about that much, and those from the blank were mostly more negative than the measured ones.", "threshold_shift_of_all_cells_V": {"mean": -1.329, "standard_error": 0.079, "cells": 126, "mean_from_the_stack_with_no_layer": -1.066}, "r2SCAN": {"vacuum_step_hafnia_less_silica_eV": -0.436, "slab_gap_eV": 4.068, "highest_filled_state_shares": {"O": 0.95, "Si": 0.0, "Hf": 0.05, "Ba": 0.0}, "lowest_empty_state_shares": {"O": 0.6, "Si": 0.08, "Hf": 0.03, "Ba": 0.3}, "threshold_shift_V": -1.19, "largest_force_left_eV_per_angstrom": 0.104, "dopants": {"Ba": {"effective_coordination_number": 6.08, "oxygen_bond_angstrom": 2.739, "share_of_its_oxygens_on_Si": 0.5, "share_of_its_oxygens_on_Hf": 0.55}}, "Si_O_Si_bridges": 43, "oxygens_on_one_Si": 10, "O_O_bonds": 0}, "structure_from_the_learned_potentials": {"cell_angstrom": [10.5, 10.5, 30.0], "elements": "O Si O O O O O O O O O O O Si Si Si O O Si Si O O O O Si Si O Si Si O Si O Si O O O O Si O Si Si O O O Si O O O O O Si O O O O O O O Si O Si O Si O O Si Si Si Si O O O O Hf O O O Hf O O O Hf O O Hf O O Hf Hf O O Hf O O O O Hf O O O O Hf Hf O Hf O Hf Hf O Hf O O O Hf O O Hf O O Hf O O O Hf Hf O Hf O O O O Hf Hf O O Hf O O O O O Hf O O Ba O Ba O Ba Ba O Ba Ba O O O Ba O Ba O", "tags": "1001100011101111001100100000111001101100011111010110100111100001110011001211212221112211222111111221212222212112122211212211211122122112211122211111111111111111", "positions_angstrom": [[8.183, 0.303, 11.721], [8.002, 7.991, 6.21], [7.133, 3.147, 7.581], [8.098, 6.417, 9.638], [2.356, 2.153, 15.021], [8.863, 3.274, 5.673], [6.727, 7.056, 5.823], [1.797, 2.548, 8.66], [2.143, 5.862, 11.141], [0.141, 4.22, 11.868], [3.784, 7.661, 10.112], [3.029, 1.208, 6.746], [1.39, 8.1, 9.941], [3.938, 9.847, 12.092], [10.148, 2.653, 12.069], [5.4, 1.588, 13.691], [7.755, 9.486, 5.548], [6.931, 1.698, 5.324], [3.083, 3.413, 14.353], [3.708, 4.992, 16.756], [6.109, 5.636, 7.956], [7.339, 0.576, 7.684], [0.133, 9.704, 11.696], [2.779, 5.827, 8.562], [5.842, 5.8, 6.369], [6.678, 1.872, 8.451], [9.803, 2.257, 8.129], [6.895, 0.259, 6.126], [4.772, 8.841, 9.551], [8.524, 8.343, 12.61], [1.379, 5.111, 12.422], [10.271, 7.116, 8.341], [10.006, 3.238, 6.81], [0.074, 1.989, 10.663], [4.64, 3.01, 14.113], [5.298, 10.439, 6.128], [5.931, 5.709, 10.786], [7.491, 1.753, 11.492], [10.113, 4.796, 7.256], [2.876, 5.554, 6.962], [8.895, 7.682, 8.999], [7.159, 1.984, 9.949], [8.515, 2.919, 11.992], [3.739, 8.554, 12.996], [9.01, 9.412, 11.554], [0.036, 1.865, 13.363], [8.03, 8.326, 7.795], [2.547, 4.052, 12.935], [1.516, 6.285, 6.377], [2.544, 10.2, 11.262], [1.237, 9.64, 10.468], [4.183, 9.732, 8.294], [6.15, 1.989, 12.308], [0.881, 2.665, 6.161], [4.234, 6.1, 6.238], [9.016, 8.879, 10.036], [6.4, 1.014, 14.782], [5.053, 9.765, 10.876], [2.43, 6.827, 9.844], [3.01, 3.944, 6.768], [10.464, 6.344, 6.917], [6.355, 4.455, 5.554], [4.367, 0.51, 7.331], [0.792, 6.09, 13.511], [0.831, 0.103, 9.206], [6.441, 6.337, 9.416], [2.219, 2.569, 7.08], [7.271, 3.165, 5.968], [0.477, 1.714, 9.15], [6.042, 7.934, 9.214], [9.401, 7.14, 5.911], [5.075, 1.674, 8.234], [8.556, 9.983, 17.586], [9.195, 10.151, 24.248], [0.076, 8.552, 15.905], [7.676, 10.256, 20.231], [5.695, 8.688, 22.855], [9.157, 6.599, 20.417], [2.195, 0.91, 22.668], [2.196, 3.436, 22.856], [7.446, 0.944, 24.624], [0.183, 9.551, 17.605], [5.314, 4.498, 19.907], [0.074, 5.396, 19.493], [7.444, 7.569, 23.144], [3.944, 6.195, 24.616], [2.18, 10.357, 17.33], [3.886, 3.145, 19.405], [2.196, 10.153, 24.249], [3.946, 9.003, 24.676], [9.193, 0.905, 22.665], [5.88, 0.766, 20.475], [5.327, 9.738, 19.313], [1.498, 8.031, 18.647], [2.163, 2.058, 18.932], [7.372, 7.608, 20.993], [9.237, 1.043, 20.502], [3.946, 0.945, 24.619], [2.196, 8.686, 22.857], [3.832, 3.494, 17.367], [5.696, 6.162, 22.663], [1.942, 6.534, 19.902], [3.945, 2.32, 23.149], [9.195, 3.431, 22.86], [5.696, 4.904, 24.245], [7.442, 3.755, 24.674], [3.944, 7.571, 23.146], [1.737, 1.813, 16.922], [7.444, 9.003, 24.671], [6.896, 6.229, 16.861], [4.099, 1.842, 20.949], [0.447, 3.752, 24.674], [7.74, 5.141, 20.503], [5.696, 10.154, 24.248], [9.197, 8.682, 22.856], [0.443, 6.193, 24.624], [7.288, 8.854, 18.701], [3.819, 7.167, 20.74], [9.199, 6.154, 22.664], [0.624, 3.452, 19.379], [2.19, 6.159, 22.666], [3.946, 3.754, 24.674], [2.416, 4.46, 19.943], [7.234, 3.582, 19.426], [0.445, 7.566, 23.15], [6.067, 6.972, 18.723], [5.731, 6.345, 20.538], [8.052, 6.308, 15.268], [0.446, 9.002, 24.676], [7.445, 6.196, 24.616], [9.071, 2.574, 19.108], [2.195, 4.903, 24.248], [7.444, 2.318, 23.15], [0.464, 7.423, 21.043], [7.467, 4.416, 17.614], [0.446, 2.317, 23.148], [5.695, 3.437, 22.854], [5.072, 5.735, 16.232], [8.78, 7.436, 18.626], [0.341, 2.274, 21.033], [5.698, 0.911, 22.667], [9.196, 4.902, 24.248], [0.443, 0.942, 24.62], [7.398, 2.185, 21.05], [0.315, 6.048, 16.224], [10.473, 10.365, 19.555], [8.034, 9.191, 15.041], [2.853, 6.004, 17.677], [3.965, 8.442, 17.398], [1.297, 10.258, 14.1], [2.919, 4.739, 15.311], [4.489, 6.226, 12.739], [2.345, 10.239, 20.369], [0.564, 3.424, 17.352], [5.81, 2.11, 18.95], [6.572, 8.318, 16.786], [8.364, 2.064, 16.466], [4.199, 0.587, 13.134], [8.54, 5.818, 12.601], [0.076, 0.839, 16.43]]}, "structure_after_r2SCAN": {"cell_angstrom": [10.5, 10.5, 30.0], "elements": "O Si O O O O O O O O O O O Si Si Si O O Si Si O O O O Si Si O Si Si O Si O Si O O O O Si O Si Si O O O Si O O O O O Si O O O O O O O Si O Si O Si O O Si Si Si Si O O O O Hf O O O Hf O O O Hf O O Hf O O Hf Hf O O Hf O O O O Hf O O O O Hf Hf O Hf O Hf Hf O Hf O O O Hf O O Hf O O Hf O O O Hf Hf O Hf O O O O Hf Hf O O Hf O O O O O Hf O O Ba O Ba O Ba Ba O Ba Ba O O O Ba O Ba O", "tags": "1001100011101111001100100000111001101100011111010110100111100001110011001211212221112211222111111221212222212112122211212211211122122112211122211111111111111111", "positions_angstrom": [[8.203, 0.35, 11.73], [8.002, 7.991, 6.21], [7.133, 3.147, 7.581], [8.09, 6.431, 9.637], [2.396, 2.351, 14.892], [8.863, 3.274, 5.673], [6.727, 7.056, 5.823], [1.797, 2.548, 8.66], [2.084, 5.989, 11.099], [0.066, 4.341, 11.664], [3.793, 7.685, 10.112], [3.029, 1.208, 6.746], [1.42, 8.18, 9.839], [3.928, 9.946, 12.068], [10.115, 2.793, 11.998], [5.342, 1.764, 13.573], [7.755, 9.486, 5.548], [6.931, 1.698, 5.324], [3.066, 3.608, 14.181], [3.657, 5.305, 16.506], [6.109, 5.636, 7.956], [7.339, 0.576, 7.684], [0.136, 9.737, 11.651], [2.779, 5.827, 8.562], [5.842, 5.8, 6.369], [6.678, 1.872, 8.451], [9.803, 2.257, 8.129], [6.895, 0.259, 6.126], [4.781, 8.862, 9.558], [8.488, 8.378, 12.524], [1.277, 5.207, 12.314], [10.271, 7.116, 8.341], [10.006, 3.238, 6.81], [0.059, 2.006, 10.66], [4.621, 3.228, 13.89], [5.298, 10.439, 6.128], [5.915, 5.732, 10.777], [7.498, 1.788, 11.464], [10.113, 4.796, 7.256], [2.876, 5.554, 6.962], [8.895, 7.682, 8.999], [7.23, 1.977, 9.908], [8.476, 2.986, 11.951], [3.738, 8.684, 13.013], [9.014, 9.449, 11.502], [0.021, 2.119, 13.345], [8.03, 8.326, 7.795], [2.443, 4.136, 12.768], [1.516, 6.285, 6.377], [2.545, 10.258, 11.209], [1.242, 9.686, 10.427], [4.183, 9.732, 8.294], [6.104, 2.034, 12.169], [0.881, 2.665, 6.161], [4.234, 6.1, 6.238], [9.021, 8.922, 9.982], [6.344, 1.26, 14.686], [5.058, 9.802, 10.87], [2.43, 6.888, 9.798], [3.01, 3.944, 6.768], [10.464, 6.344, 6.917], [6.355, 4.455, 5.554], [4.367, 0.51, 7.331], [0.636, 6.142, 13.409], [0.819, 0.136, 9.17], [6.432, 6.353, 9.414], [2.219, 2.569, 7.08], [7.271, 3.165, 5.968], [0.47, 1.735, 9.151], [6.043, 7.951, 9.205], [9.401, 7.14, 5.911], [5.075, 1.674, 8.234], [8.491, 10.3, 17.364], [9.104, 10.538, 24.0], [0.034, 8.874, 15.71], [7.592, 10.645, 19.963], [5.604, 9.075, 22.607], [9.058, 6.954, 20.177], [2.104, 1.298, 22.42], [2.105, 3.823, 22.608], [7.355, 1.332, 24.376], [0.108, 9.874, 17.421], [5.221, 4.877, 19.658], [-0.02, 5.759, 19.256], [7.353, 7.956, 22.896], [3.852, 6.583, 24.368], [2.115, 10.676, 17.165], [3.802, 3.517, 19.182], [2.105, 10.54, 24.001], [3.855, 9.39, 24.428], [9.102, 1.292, 22.417], [5.801, 1.141, 20.23], [5.24, 10.108, 19.071], [1.4, 8.35, 18.407], [2.078, 2.411, 18.743], [7.285, 7.999, 20.725], [9.155, 1.416, 20.269], [3.854, 1.332, 24.371], [2.104, 9.073, 22.609], [3.762, 3.816, 17.143], [5.605, 6.549, 22.415], [1.845, 6.891, 19.706], [3.854, 2.708, 22.901], [9.104, 3.818, 22.612], [5.604, 5.292, 23.997], [7.351, 4.142, 24.426], [3.853, 7.959, 22.898], [1.673, 2.125, 16.755], [7.353, 9.39, 24.423], [6.838, 6.576, 16.676], [4.017, 2.213, 20.708], [0.356, 4.139, 24.426], [7.63, 5.516, 20.283], [5.605, 10.541, 24.0], [9.106, 9.069, 22.608], [0.352, 6.58, 24.376], [7.188, 9.21, 18.481], [3.726, 7.545, 20.498], [9.108, 6.542, 22.416], [0.54, 3.819, 19.144], [2.098, 6.547, 22.418], [3.855, 4.142, 24.426], [2.328, 4.834, 19.704], [7.145, 3.951, 19.202], [0.354, 7.953, 22.902], [5.946, 7.346, 18.488], [5.638, 6.713, 20.301], [7.989, 6.601, 15.093], [0.355, 9.389, 24.428], [7.354, 6.583, 24.368], [8.99, 2.936, 18.87], [2.104, 5.291, 24.0], [7.353, 2.705, 22.902], [0.362, 7.8, 20.797], [7.412, 4.764, 17.399], [0.355, 2.704, 22.9], [5.604, 3.824, 22.606], [5.031, 6.041, 15.999], [8.651, 7.731, 18.357], [0.242, 2.664, 20.793], [5.607, 1.298, 22.419], [9.104, 5.29, 24.0], [0.352, 1.33, 24.372], [7.317, 2.56, 20.808], [0.204, 6.358, 16.119], [10.397, 10.715, 19.35], [8.007, 9.491, 14.843], [2.779, 6.323, 17.388], [3.888, 8.77, 17.145], [1.297, 10.497, 14.031], [2.933, 4.998, 15.039], [4.444, 6.32, 12.724], [2.285, 10.578, 20.147], [0.501, 3.76, 17.121], [5.732, 2.481, 18.716], [6.491, 8.658, 16.55], [8.32, 2.398, 16.271], [4.148, 0.731, 13.063], [8.448, 5.885, 12.579], [0.019, 1.156, 16.259]]}, "run_times": ["melt and quench of 2 cells with the learned potential PET-MAD, 64 runs (160 atoms): 2,282 to 7,462 s each on 4 vCPUs (AMD EPYC, Intel Xeon).", "r²SCAN relaxation, 126 runs (160 atoms): 100 to 864 s each on 16 vCPUs (AMD EPYC, Intel Xeon).", "HSE06 single point, 4 runs (160 atoms): 441 to 710 s each on 16 vCPUs (AMD EPYC, Intel Xeon)."]}